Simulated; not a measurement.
{"formula": "WSiO5", "space_group": "C2/c", "property": "thermal expansion", "method": {"name": "harmonic phonons by finite displacements in r²SCAN", "program": "Our DFT code for the forces and phonopy 4.13 for the interpolation, with our own scripts for the force constants and sums", "known_error": "In our tests of r²SCAN, 11 of 136 crystals with a measured structure had an imaginary mode, and in 7 crystals whose lowest mode was at 20i to 73i cm⁻¹, VASP's lay within 9 cm⁻¹ of it."}, "notes": ["The values leave out spin–orbit coupling.", "The remaining notes are on the crystal's structure and ground state.", "The gap in r²SCAN is typically 20 to 30% too narrow, by our tests."], "caution": "Some of these results are doubtful; see the notes after them.", "values": {"mean_linear_expansion_at_300_K_1e-6_per_K": null}, "structure": {"cell": {"a": 7.431, "b": 7.416, "c": 7.341, "beta": 119.51}, "sites": [["W", "4a", 0, 0, 0], ["Si", "4e", 0, 0.3775, 0.25], ["O", "4e", 0, 0.9345, 0.25], ["O", "8f", -0.001, 0.2457, 0.072], ["O", "8f", 0.2054, 0.5005, 0.3517]], "relaxed_in": "r²SCAN", "starting_structure": "a calculated one from the Alexandria database"}, "ground_state": {"method": "r²SCAN", "program": "our DFT code", "energy_above_hull_meV_per_atom": 62, "magnetic_order": "none"}, "notes_on_the_results": {"notes": ["No expansion was calculated, since the quasi-harmonic approximation needs every phonon to be real.", "There are imaginary modes at 3 of the 6 wavevectors that were calculated. The lowest calculated mode is 205i cm⁻¹ at Γ. It has 51% of its kinetic energy on O and 40% on W, and moves the atoms mostly along c. O moves furthest. So the crystal would distort at 0 K, unless zero-point motion prevents it. Heat can make such a structure stable, which harmonic phonons can't show."]}, "run_times": {"this_property": ["Our DFT code, r²SCAN single point (14 atoms, 128 k-points): 18 s on 4 vCPUs (Intel Xeon).", "Our DFT code, r²SCAN single point, 106 runs: from 9 s (14 atoms, 128 k-points) to 47 s (28 atoms, 64 k-points) on 16 vCPUs, summing to 47 min.", "Our DFT code, r²SCAN DFPT permittivity and Born charges with their ground state (14 atoms, 100 k-points, 144-point k-mesh for the field's response in a reduced basis): 63 s on 16 vCPUs (AMD EPYC).", "phonopy, phonon spectrum and thermal properties from given force constants (14 atoms): 5 s on 4 vCPUs (AMD EPYC).", "phonopy, phonon density of states from given force constants (14 atoms): 4 s on 4 vCPUs (AMD EPYC).", "Together these used 13 vCPU-hours."]}}